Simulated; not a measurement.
{"formula": "Y2ZnSi2", "space_group": "P4/mbm", "property": "plasma frequency and Fermi velocity", "method": {"name": "r²SCAN", "program": "The DFT code and BoltzTraP2 26.3.1", "known_error": "In our tests on 28 metals, its plasma frequencies missed the measured ones by 13% in the median and were mostly too high, most of all in the magnets Fe and FeSn, at 1.7 and 2.6 times the measured."}, "notes": ["BoltzTraP2 interpolated the bands from 110 irreducible k-points. The sums over the Fermi surface are at 300 K, without spin–orbit coupling. The plasma frequency is Drude's, unscreened. All electrons are taken to have one mean free path λ, which isn't calculated. Correlations that make electrons heavier are left out."], "structure": {"cell": {"a": 6.891, "c": 4.277}, "sites": [["Y", "4g", 0.1775, 0.6775, 0], ["Zn", "2b", 0, 0, 0.5], ["Si", "4h", 0.3789, 0.8789, 0.5]], "relaxed_in": "r²SCAN", "starting_structure": "a calculated one from the Alexandria database"}, "values": {"plasma_frequency_eV": 2.72, "rms_fermi_velocity_1e5_m_per_s": 4.55, "resistivity_times_mean_free_path_1e-16_ohm_m2": 34.0, "lowest_plasma_frequency_eV": 2.38, "highest_plasma_frequency_eV": 2.88, "resistivity_times_mean_free_path_along_best_axis_1e-16_ohm_m2": 33.9, "resistivity_times_mean_free_path_along_worst_axis_1e-16_ohm_m2": 34.0}, "ground_state": {"method": "r²SCAN", "program": "dft", "energy_above_hull_meV_per_atom": 69, "magnetic_order": "none"}, "notes_on_the_results": {"notes": ["The plasma frequency is 2.88 eV in the ab plane and 2.38 along c, with a root mean square of 2.72. On their own k-mesh, these sums have 0.28 states per eV and atom at the Fermi level.", "The resistivity times λ is 34.0 × 10⁻¹⁶ Ω m² in the ab plane and 33.9 along c, with a harmonic mean of 34.0."]}, "run_times": {"this_property": ["r²SCAN single point with band energies (10 atoms, 216 k-points, bands at 48 k-points): 18 s on 4 vCPUs (AMD EPYC).", "r²SCAN single point with band energies, 2 runs (10 atoms, 216 k-points): 6 s (bands at 110 k-points) and 12 s (bands at 320 k-points) on 16 vCPUs (AMD EPYC).", "BoltzTraP2, band interpolation and Boltzmann transport, 2 runs (10 atoms, 6 bands): 5 s (48 irreducible k-points) and 6 s (110 irreducible k-points) on 4 vCPUs (Intel Xeon).", "Together these used 6.7 vCPU-minutes."]}}